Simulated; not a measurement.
{"formula": "AgIn4GaSe8", "space_group": "P-42m", "property": "orbital make-up of the electronic states", "method": {"name": "r²SCAN+rVV10, with Löwdin's projections of the states", "program": "our DFT code", "known_error": "In our tests on 61 crystals, our DFT code and VASP agreed within 0.05 eV on a centre and 1 point on a share nine times in ten, but another choice of orbitals often changes a share by 10 to 60% of itself, and typically moves a centre by 0.1 eV, or by 0.3 for an early metal's d and 0.7 for a metal's p."}, "notes": ["Our DFT code projects the states on free atoms' orbitals, made orthogonal by Löwdin's method, and our own script averages over energy, so counts and shares are approximate.", "A shell's centre is the mean energy of the middle 80% of its filled states, over all its element's atoms, and its marks are the means around their 10% and 90% points. Its count includes its share of the bonds, so a formally empty shell has one too.", "Energies are from the valence-band top, and states are counted down to −12 eV, or −17 for In 5s, In 5p, Ga 4s, Ga 4p and Se 4p. A shell may have gaps between its marks, so its centre is a mean and needn't be a level. Weight in a distant band can pull a mark far out, and the centre too.", "The shares of the highest filled and the lowest empty state are means over any states that are degenerate with them. Those within 0.3 eV can differ, since a flatter band nearby can outweigh that state.", "The rest of the states lies in shells that aren't named, such as most elements' outer s, or in no orbital, as between the atoms. Most metals' empty p shells aren't projected on, so their neighbours' counts and shares take in part of that weight.", "These states are calculated without spin–orbit coupling, which would split In 5p and Se 4p.", "The remaining notes are on the crystal's structure and ground state.", "r²SCAN+rVV10 puts Cu's and Ag's filled d levels too high, so such a compound's gap is typically 0.6 to 1.1 eV too narrow, and can close."], "caution": "Some of these results are doubtful; see the notes after them.", "values": {"filled_shells": {"Ag 4d": {"electrons_per_atom": 9.8, "centre_eV": -2.95, "lower_mark_eV": -3.8, "upper_mark_eV": -1.0}, "In 5s": {"electrons_per_atom": 1.0, "centre_eV": -6.25, "lower_mark_eV": -12.5, "upper_mark_eV": -3.8}, "In 5p": {"electrons_per_atom": 1.6, "centre_eV": null, "lower_mark_eV": null, "upper_mark_eV": -1.7}, "Ga 4s": {"electrons_per_atom": 1.0, "centre_eV": -7.71, "lower_mark_eV": -13.8, "upper_mark_eV": -5.3}, "Ga 4p": {"electrons_per_atom": 1.7, "centre_eV": null, "lower_mark_eV": null, "upper_mark_eV": -2.4}, "Se 4p": {"electrons_per_atom": 4.5, "centre_eV": -2.75, "lower_mark_eV": -5.5, "upper_mark_eV": -0.9}}, "shares_within_0.3_eV_of_the_valence_band_top_percent": {"Se 4p": 79, "Ag 4d": 15, "In 5p": 3, "In 5s": 1, "the rest": 3}, "shares_within_0.3_eV_of_the_conduction_band_bottom_percent": {"Se 4p": 36, "In 5s": 36, "Ga 4s": 5, "In 5p": 2, "Ag 4d": 1, "the rest": 20}, "shares_of_the_highest_filled_state_percent": {"Se 4p": 81, "Ag 4d": 15, "In 5p": 1, "In 5s": 1, "the rest": 2}, "shares_of_the_lowest_empty_state_percent": {"In 5s": 39, "Se 4p": 32, "Ga 4s": 5, "Ag 4d": 1, "the rest": 23}}, "structure": {"cell": {"a": 5.795, "c": 11.533}, "sites": [["Ag", "1a", 0, 0, 0], ["In", "4m", 0, 0.5, 0.2522], ["Ga", "1b", 0.5, 0.5, 0.5], ["Se", "4n", 0.2401, 0.2401, 0.3986], ["Se", "4n", 0.2731, 0.2731, 0.8795]], "relaxed_in": "r²SCAN+rVV10", "starting_structure": "a calculated one, made by putting other elements into a structure from the Materials Project or the Crystallography Open Database and relaxing it with the learned potential PET-OMat"}, "ground_state": {"method": "r²SCAN+rVV10", "program": "our DFT code", "energy_above_hull_meV_per_atom": 11, "magnetic_order": "none"}, "notes_on_the_results": {"notes": ["Part of In 5p lies far down, among the s bands, which pull its lower mark down to −13.1 eV, and can pull its centre too, which comes out at −5.33 eV, so neither is given as a value.", "Part of Ga 4p lies far down, among the s bands, which pull its lower mark down to −13.4 eV, and can pull its centre too, which comes out at −6.08 eV, so neither is given as a value.", "At the conduction-band bottom the band is so light that few k-points lie near it, so the shares within 0.3 eV of it may be off by 10 points."]}, "run_times": {"this_property": ["Our DFT code, r²SCAN+rVV10 single point with density of states (14 atoms, 75 k-points, 500-point k-mesh for the density of states): 41 s on 16 vCPUs (AMD EPYC)."]}}